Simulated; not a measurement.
{"formula": "TaSe2", "space_group": "P6_3/mmc", "property": "effective masses", "method": {"name": "HSE06 without spin–orbit coupling or phonons, as the bare bands' conductivity masses, averaged over each edge's carriers at 300 K", "program": "dft"}, "notes": ["The magnetic cell is 4 times as large as the crystal's primitive cell. That folds the bands, so the next band can be the same one, brought from another wavevector.", "The masses are averaged over any magnetic domains, with the moments held in their order, which a real crystal may have lost at 300 K.", "Holes at 300 K, from the DFT code's levels in HSE06, without spin–orbit coupling, which isn't set up here for magnets. The sums are on a k-mesh of 1,224 points, which is filled where there are carriers. HSE06's levels were found at 197 distinct points, and give a gap of 0.46 eV.", "The remaining notes are on the crystal's structure and ground state.", "The ground state's band edges weren't searched for again with spin–orbit coupling, so its gap with that may be too wide. The ground state's two gaps alone don't show whether spin–orbit coupling has inverted the bands.", "The magnetic orders were compared without spin–orbit coupling, which is strong on Ta, and can change which is lowest.", "r²SCAN+rVV10 can choose the wrong magnetic order, or give one to a crystal that really has none."], "caution": "Some of these results are doubtful; see the notes after them.", "structure": {"cell": {"a": 3.45, "c": 13.07}, "sites": [["Ta", "2c", "1/3", "2/3", 0.25], ["Se", "4f", "1/3", "2/3", 0.6224]], "relaxed_in": "r²SCAN+rVV10", "starting_structure": "a calculated one from the Materials Project"}, "values": {"electron_mass_mₑ": 0.96, "electron_mass_in_the_lightest_direction_mₑ": 0.7, "electron_mass_in_the_heaviest_direction_mₑ": 3.8, "electron_density_of_states_mass_mₑ": 1.1, "effective_density_of_conduction_states_at_300_K_per_cm3": 3e+19, "hole_mass_mₑ": 1.5, "hole_mass_in_the_lightest_direction_mₑ": 1.2, "hole_mass_in_the_heaviest_direction_mₑ": 2.9, "hole_density_of_states_mass_mₑ": 4.0, "effective_density_of_valence_states_at_300_K_per_cm3": 2e+20}, "ground_state": {"method": "r²SCAN+rVV10", "program": "dft", "energy_above_hull_meV_per_atom": 0, "magnetic_order": "antiferromagnetic"}, "notes_on_the_results": {"notes": ["Electrons at 300 K, from the DFT code's levels in HSE06, without spin–orbit coupling, which isn't set up here for magnets. The sums are on a k-mesh of 3,840 points, which is filled where there are carriers. HSE06's levels were found at 594 distinct points, and give a gap of 0.47 eV.", "Over all their valleys, the conductivity mass is 0.70 mₑ in the ab plane and 3.81 along c, with a harmonic mean of 0.96. The density-of-states mass is 1.14 mₑ, and so the complexity factor is 1.3, which is that mass over the conductivity mass's harmonic mean in all three directions, both unrounded, to the power 3/2. Somewhere among the calculated states within 0.1 eV of the edge and the valleys within 0.2 eV, the band meets the next of its spin.", "HSE06 can misplace one valley against another by 0.1 eV. The assured values, the least that are left with any one moved that far, though none beyond 0.2 eV is moved towards the edge, are 0.85 mₑ for the density-of-states mass and 1.3 for the complexity factor. With such a move either way, of the farther valleys too, or with none, the conductivity mass is estimated at 0.50 to 2.11 mₑ in whichever direction is then lightest, and 2.71 to 12.4 in the heaviest.", "The least direct gap is only 0.57 eV. Light masses often go nearly as that gap, and then share HSE06's error in it. Their mean at 300 K can be well above the mass at the edge itself.", "Over all their valleys, the conductivity mass is 1.24 mₑ in the ab plane and 2.91 along c, with a harmonic mean of 1.53. The density-of-states mass is 3.95 mₑ, and so the complexity factor is 4.1, which is that mass over the conductivity mass's harmonic mean in all three directions, both unrounded, to the power 3/2. Somewhere among the calculated states within 0.1 eV of the edge, the band meets the next of its spin.", "Spin–orbit coupling, which is left out, takes much of r²SCAN+rVV10's gap, so the real masses may be far from these, and even several times lighter.", "HSE06 can hold up moments and open a false gap in a compound of a 4d or 5d metal that is really a metal, as many ruthenates and molybdates are.", "The remaining notes are on the crystal's structure and ground state.", "In its magnetic order, a distortion shifts atoms by up to 0.02 Å, which is averaged out in the structure that is given.", "Calculated moments can open a gap as narrow as this crystal's in one that is really a metal, as r²SCAN's do in TaSe₂, though a real gap may also be wider."], "on_the_method": {"known_error": "We have no test on magnets or on so narrow a gap, and in our tests on 15 crystals without moments and with gaps over 1 eV, HSE06's electron masses were typically 10% from the measured ones, while holes' are less sure."}}, "run_times": {"this_property": ["HSE06 single point with band energies, 116 runs (24 atoms, 12 k-points, spin-polarised): from 2.7 min (bands at 1 k-point) to 22 min (bands at 7 k-points) on 32 vCPUs, summing to 17 h.", "PBEsol+U single point (24 atoms, 6 k-points, spin-polarised): 22 s on 4 vCPUs (AMD EPYC).", "HSE06 single point (24 atoms, 12 k-points, spin-polarised): 7.8 min on 16 vCPUs (AMD EPYC).", "Together these used 557 vCPU-hours."]}}